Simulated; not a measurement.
{"formula": "Au2SeBr6", "space_group": "C2/c", "property": "Bader charges", "method": {"name": "r²SCAN+rVV10, with Bader's analysis of the density", "program": "our DFT code", "known_error": "In our tests on over 100 crystals, our DFT code's and VASP's mean charges of an element differed by 0.01 e in the median, and by about 0.3 e at most, in perchlorates, where our DFT code's match a calculation with all the electrons."}, "notes": ["Sites are numbered by element in the order of the structure's list, and are given only where an element's atoms differ by 0.05 e or more.", "A Bader charge is not an oxidation state: in a salt it's usually smaller, and in an alloy it also counts how the atoms share the space.", "Our own script averages the atoms' charges, and gives any maximum of the density on a bond between two like atoms of a non-metal or metalloid to those atoms.", "The values leave out spin–orbit coupling.", "The remaining notes are on the crystal's structure and ground state.", "In our tests on compounds of Rh, Ir, Pd, Pt or Au with oxygen or a halogen, the gap in r²SCAN+rVV10 was typically 30 to 50% narrower than HSE06's, which may itself be too wide.", "With spin–orbit coupling a gap in r²SCAN+rVV10 is usually too narrow, so it needn't be nearer the real one than the gap without."], "caution": "The crystal's structure or ground state is in some doubt; see the notes after the results.", "structure": {"cell": {"a": 12.924, "b": 13.108, "c": 6.342, "beta": 93.96}, "sites": [["Au", "8f", 0.1139, 0.0019, 0.3422], ["Se", "4e", 0, 0.4067, 0.25], ["Br", "8f", 0.1136, 0.2856, 0.1041], ["Br", "8f", 0.1209, 0.4302, 0.5927], ["Br", "8f", 0.1244, 0.1412, 0.5983]], "relaxed_in": "r²SCAN+rVV10", "starting_structure": "a calculated one from the Alexandria database"}, "values": {"mean_charges_e": {"Au": 0.22, "Se": 0.86, "Br": -0.22}, "charges_of_unlike_sites_e": {"Br1": -0.18, "Br2": -0.26, "Br3": -0.2}, "mean_basin_volumes_Å3": {"Au": 27.5, "Se": 16.2, "Br": 32.8}}, "ground_state": {"method": "r²SCAN+rVV10", "program": "our DFT code", "energy_above_hull_meV_per_atom": 88, "magnetic_order": "none"}, "notes_on_the_results": {"notes": ["The remaining notes are on the crystal's structure and ground state.", "The crystal's relaxation moved far from the starting structure."]}, "run_times": {"this_property": ["Our DFT code, r²SCAN+rVV10 single point with Bader charges (18 atoms, 72 k-points): 25 s on 16 vCPUs (Intel Xeon)."]}}